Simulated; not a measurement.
{"formula": "PbZrO3", "space_group": "Pnma", "property": "dielectric response", "method": {"name": "r²SCAN perturbation theory, at 0 K", "program": "dft", "known_error": "In our tests of r²SCAN on salts of Pb or Bi, without spin–orbit coupling, no electronic permittivity under 10 was compared with a measurement."}, "notes": ["The indices and the reflectance, at normal incidence, hold well below the gap and above the vibrations, and the polarisability is by Clausius and Mossotti's relation. A single permittivity is a mean over directions, and the single index and the reflectance follow from the mean electronic permittivity. The principal indices are listed lowest first, and the birefringence is their spread.", "Tensors have x along a and y in the plane of a and b, and a Born tensor is that of the atom at its site's listed position, with a row for each direction of the field. An element's sites are numbered in the structure's order.", "The listed frequencies are harmonic, at Γ and transverse, with each degenerate set given once, and a negative one is imaginary. Stability away from Γ wasn't calculated.", "The remaining notes are on the crystal's structure and ground state.", "The gap in r²SCAN is typically 20 to 30% too narrow, by our tests.", "With spin–orbit coupling a gap in r²SCAN is usually too narrow, so it needn't be nearer the real one than the gap without."], "caution": "The crystal's structure or ground state is in some doubt; see the notes after the results.", "structure": {"cell": {"a": 5.853, "b": 8.255, "c": 5.847}, "sites": [["Pb", "4c", 0.0132, 0.25, 0.4924], ["Zr", "4a", 0, 0, 0], ["O", "4c", 0.4916, 0.25, 0.5703], ["O", "8d", 0.2177, 0.5379, 0.7173]], "relaxed_in": "r²SCAN", "starting_structure": "a calculated one from the Materials Project"}, "values": {"static_permittivity": null, "electronic_permittivity": 5.93, "ionic_permittivity": null, "refractive_index": 2.43, "principal_refractive_indices": [2.42, 2.436, 2.448], "birefringence": 0.028, "reflectance_below_the_gap": 0.174, "electronic_polarisability_Å3_per_formula_unit": 10.5, "static_permittivity_tensor": null, "electronic_permittivity_tensor": [[5.86, 0, 0], [0, 5.93, 0], [0, 0, 5.99]], "born_charges_e": [{"site": "Pb", "mean": 3.62, "tensor": [[3.53, 0, 0.32], [0, 3.53, 0], [0.38, 0, 3.81]]}, {"site": "Zr", "mean": 5.94, "tensor": [[5.82, -0.09, 0.17], [0.02, 6.05, 0.23], [0.01, 0.05, 5.95]]}, {"site": "O1", "mean": -3.18, "tensor": [[-2.25, 0, -0.11], [0, -4.56, 0], [-0.1, 0, -2.73]]}, {"site": "O2", "mean": -3.19, "tensor": [[-3.55, 0.15, 0.95], [0.19, -2.51, 0.07], [0.99, 0.06, -3.51]]}], "infrared_active_frequencies_cm-1": [-45, -39, 34, 44, 48, 117, 148, 174, 175, 180, 183, 217, 223, 231, 235, 288, 291, 292, 316, 321, 437, 453, 462, 467, 480], "permittivity_that_each_adds": null, "other_optical_frequencies_cm-1": [34, 44, 55, 55, 59, 60, 93, 106, 111, 124, 126, 132, 187, 218, 230, 244, 265, 270, 284, 297, 311, 332, 335, 413, 444, 471, 528, 528, 534, 685, 741, 771], "highest_polar_longitudinal_frequency_cm-1": 639}, "measured": ["Measured on PbZrO3 (Pbam): electronic permittivity 4.8.", "Measured on PbZrO3 (Pbam): refractive index 2.18 (at 589 nm, middle principal value).", "Measured on PbZrO3 (Pbam): refractive index 2.16 (at 589 nm, least principal value)."], "ground_state": {"method": "r²SCAN", "program": "dft", "energy_above_hull_meV_per_atom": 46, "magnetic_order": "none"}, "notes_on_the_results": {"notes": ["The static permittivity is too unsure to count as a result. A vibration at Γ is imaginary, at 45i cm⁻¹, so in r²SCAN the crystal would distort, unless zero-point motion or heat holds it. The ions' response holds only at a minimum. Moving the atoms along the vibration at 45i cm⁻¹ would lower the space group to Pmc2_1. From the electrons and the real vibrations alone, the static permittivity would be 34.8 along a, 429 along b and 264 along c, with a mean of 243.", "The lowest optical vibration's kinetic energy is 56% O, 34% Pb and 10% Zr, and the highest one's 100% O.", "By site, the lowest vibration's kinetic energy is 34% Pb, 29% O1, 27% O2 and 10% Zr.", "The structure's symmetry forbids piezoelectricity.", "The remaining notes are on the crystal's structure and ground state.", "Another structure of this formula, a measured one (COD 2003071) in space group Pbam, lies 12 meV per atom below the crystal."]}, "run_times": {"this_property": ["r²SCAN DFPT Γ-point phonons, permittivity and Born charges with their ground state (20 atoms, 36 k-points, further k-points of its own for the field's response): 58 s on 16 vCPUs (AMD EPYC)."]}}